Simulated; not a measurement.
{"formula": "TbB3O6", "space_group": "Pbcn", "property": "phonon spectrum", "method": {"name": "harmonic phonons by finite displacements in r²SCAN", "program": "Our DFT code for the forces and phonopy 4.13 for the interpolation, with our own scripts for the force constants and sums", "known_error": "In our tests of r²SCAN on insulators without moments, the highest optical frequency at Γ, without any longitudinal shift, was typically 1.3% from the measured one (91 crystals) and the entropy at 298 K 1.2% (62), with nine in ten within about 6 and 4%, but one soft polar mode was 30% too low."}, "notes": ["The force constants are from frozen waves at 8 distinct wavevectors, on a superlattice that is at least 12 Å across.", "The LO–TO splitting is from Born charges and ε∞ found by perturbation theory in our DFT code with r²SCAN.", "The sums over the modes are given whether or not the crystal survives to each temperature, and leave out anharmonicity and thermal expansion.", "The sums also lack the part of the 4f electrons that are held in the core.", "An instability between the calculated wavevectors could be missed, as could a weak one to a uniform strain.", "The Debye temperature is that of a Debye spectrum with the same mean frequency, and can lie far from the usual one, which rests on the sound waves.", "The dispersion's lines are in the reciprocal axes of the conventional cell, and run from Γ up to the wave that doubles the primitive cell. A point with * is interpolated, which is least sure for the lowest branches, and can make a real mode imaginary. At ζ = 0 the longitudinal modes have their shift for that direction. Only the lowest and the highest modes are listed, and … stands for the rest.", "Wavevectors q are in the reciprocal axes of the conventional cell.", "Our tests of these vibrations against measurement had no crystal with a partly filled 4f shell in the core.", "The remaining notes are on the crystal's structure and ground state.", "A real form can lie above another if it is made at high pressure or temperature. DFT can also misrank two forms, as r²SCAN puts rutile above anatase, and hcp Co above bcc.", "Tb is calculated as trivalent, with its 4f electrons held in the core, so their moment and levels are left out. Its PAW file is pslibrary's, regenerated with an added f projector that was set by agreement with VASP.", "Tb's filled 4f level can really lie above the anions' bands, and narrow the gap greatly.", "The gap in r²SCAN is usually too narrow, unless a real 4f level lies inside it."], "caution": "The crystal's structure or ground state is in some doubt; see the notes after the results.", "structure": {"cell": {"a": 8.268, "b": 6.089, "c": 7.761}, "sites": [["Tb", "4c", 0, 0.0091, 0.25], ["B", "4c", 0, 0.5118, 0.25], ["B", "8d", 0.1841, 0.3829, 0.5061], ["O", "8d", 0.0811, 0.3586, 0.3663], ["O", "8d", 0.1162, 0.3398, 0.6679], ["O", "8d", 0.1607, 0.0605, 0.9933]], "relaxed_in": "r²SCAN", "starting_structure": "a calculated one from the Materials Project"}, "values": {"has_imaginary_modes": false, "highest_frequency_cm-1": 1549, "optical_frequencies_at_gamma_cm-1": [25, 71, 94, 96, 98, 107, 117, 134, 144, 148, 156, 160, 163, 166, 176, 188, 188, 200, 210, 212, 213, 215, 217, 219, 228, 229, 229, 233, 237, 239, 254, 256, 260, 263, 264, 290, 291, 354, 355, 357, 361, 371, 372, 388, 391, 418, 419, 445, 462, 491, 500, 513, 514, 526, 526, 531, 536, 541, 542, 563, 564, 566, 572, 600, 621, 626, 634, 637, 642, 662, 673, 686, 705, 722, 732, 760, 766, 767, 772, 799, 806, 808, 817, 817, 821, 927, 934, 937, 937, 944, 949, 963, 973, 1058, 1073, 1085, 1089, 1104, 1107, 1110, 1125, 1179, 1181, 1181, 1210, 1215, 1230, 1331, 1369, 1376, 1379, 1381, 1389, 1397, 1411, 1424, 1549], "frequencies_at_zone_boundary_cm-1": {"q = (1/2, 0, 0)": [48, 48, 79, 79, 93, 93, 98, 98, 111, 111, 151, 151, 157, 157, 162, 162, 186, 186, 192, 192, 200, 200, 219, 219, 225, 225, 225, 225, 235, 235, 243, 243, 250, 250, 265, 265, 270, 270, 288, 288, 347, 347, 354, 354, 357, 357, 372, 372, 393, 393, 449, 449, 500, 500, 518, 518, 519, 519, 541, 541, 553, 553, 571, 571, 574, 574, 617, 617, 618, 618, 644, 644, 678, 678, 678, 678, 736, 736, 755, 755, 787, 787, 788, 788, 813, 813, 832, 832, 936, 936, 938, 938, 944, 944, 968, 968, 1083, 1083, 1089, 1089, 1106, 1106, 1115, 1115, 1183, 1183, 1193, 1193, 1222, 1222, 1356, 1356, 1386, 1386, 1392, 1392, 1410, 1410, 1547, 1547], "q = (0, 1/2, 0)": [64, 64, 72, 72, 86, 86, 136, 136, 136, 136, 138, 138, 154, 154, 158, 158, 160, 160, 185, 185, 204, 204, 206, 206, 217, 217, 233, 233, 239, 239, 245, 245, 250, 250, 260, 260, 264, 264, 300, 300, 360, 360, 367, 367, 376, 376, 396, 396, 401, 401, 456, 456, 492, 492, 514, 514, 518, 518, 535, 535, 544, 544, 561, 561, 570, 570, 608, 608, 628, 628, 630, 630, 683, 683, 694, 694, 747, 747, 757, 757, 781, 781, 788, 788, 811, 811, 821, 821, 933, 933, 940, 940, 972, 972, 977, 977, 1077, 1077, 1085, 1085, 1095, 1095, 1127, 1127, 1175, 1175, 1198, 1198, 1239, 1239, 1336, 1336, 1374, 1374, 1392, 1392, 1404, 1404, 1482, 1482], "q = (0, 0, 1/2)": [70, 70, 78, 78, 97, 97, 99, 99, 133, 133, 140, 140, 159, 159, 172, 172, 176, 176, 192, 192, 210, 210, 213, 213, 225, 225, 228, 228, 229, 229, 238, 238, 248, 248, 266, 266, 272, 272, 281, 281, 326, 326, 332, 332, 358, 358, 385, 385, 440, 440, 453, 453, 495, 495, 496, 496, 523, 523, 530, 530, 578, 578, 582, 582, 605, 605, 606, 606, 612, 612, 622, 622, 681, 681, 688, 688, 707, 707, 740, 740, 749, 749, 781, 781, 877, 877, 886, 886, 926, 926, 930, 930, 955, 955, 962, 962, 1050, 1050, 1085, 1085, 1101, 1101, 1113, 1113, 1208, 1208, 1218, 1218, 1262, 1262, 1350, 1350, 1379, 1379, 1383, 1383, 1405, 1405, 1494, 1494], "q = (1/2, 0, 1/2)": [74, 74, 74, 74, 88, 88, 88, 88, 133, 133, 133, 133, 168, 168, 168, 168, 190, 190, 190, 190, 217, 217, 217, 217, 221, 221, 221, 221, 230, 230, 230, 230, 250, 250, 250, 250, 268, 268, 268, 268, 338, 338, 338, 338, 367, 367, 367, 367, 458, 458, 458, 458, 494, 494, 494, 494, 528, 528, 528, 528, 573, 573, 573, 573, 602, 602, 602, 602, 623, 623, 623, 623, 682, 682, 682, 682, 712, 712, 712, 712, 770, 770, 770, 770, 890, 890, 890, 890, 925, 925, 925, 925, 958, 958, 958, 958, 1062, 1062, 1062, 1062, 1107, 1107, 1107, 1107, 1212, 1212, 1212, 1212, 1281, 1281, 1281, 1281, 1390, 1390, 1390, 1390, 1471, 1471, 1471, 1471], "q = (1/2, 1/2, 0)": [82, 82, 91, 91, 103, 103, 139, 139, 142, 142, 143, 143, 149, 149, 152, 152, 164, 164, 194, 194, 202, 202, 202, 202, 230, 230, 230, 230, 252, 252, 253, 253, 255, 255, 262, 262, 290, 290, 304, 304, 340, 340, 350, 350, 367, 367, 372, 372, 373, 373, 456, 456, 497, 497, 510, 510, 524, 524, 544, 544, 548, 548, 570, 570, 577, 577, 603, 603, 619, 619, 634, 634, 682, 682, 689, 689, 750, 750, 756, 756, 783, 783, 786, 786, 815, 815, 824, 824, 935, 935, 937, 937, 968, 968, 973, 973, 1077, 1077, 1081, 1081, 1096, 1096, 1121, 1121, 1180, 1180, 1193, 1193, 1243, 1243, 1334, 1334, 1393, 1393, 1398, 1398, 1429, 1429, 1462, 1462], "q = (1/2, 1/2, 1/2)": [83, 83, 83, 83, 118, 118, 118, 118, 138, 138, 138, 138, 168, 168, 168, 168, 189, 189, 189, 189, 205, 205, 205, 205, 223, 223, 223, 223, 242, 242, 242, 242, 253, 253, 253, 253, 270, 270, 270, 270, 341, 341, 341, 341, 366, 366, 366, 366, 461, 461, 461, 461, 492, 492, 492, 492, 523, 523, 523, 523, 571, 571, 571, 571, 601, 601, 601, 601, 622, 622, 622, 622, 680, 680, 680, 680, 724, 724, 724, 724, 764, 764, 764, 764, 895, 895, 895, 895, 925, 925, 925, 925, 962, 962, 962, 962, 1066, 1066, 1066, 1066, 1097, 1097, 1097, 1097, 1224, 1224, 1224, 1224, 1266, 1266, 1266, 1266, 1415, 1415, 1415, 1415, 1426, 1426, 1426, 1426], "q = (0, 1/2, 1/2)": [90, 90, 90, 90, 124, 124, 124, 124, 140, 140, 140, 140, 157, 157, 157, 157, 188, 188, 188, 188, 207, 207, 207, 207, 221, 221, 221, 221, 237, 237, 237, 237, 262, 262, 262, 262, 293, 293, 293, 293, 331, 331, 331, 331, 364, 364, 364, 364, 447, 447, 447, 447, 495, 495, 495, 495, 523, 523, 523, 523, 576, 576, 576, 576, 604, 604, 604, 604, 617, 617, 617, 617, 686, 686, 686, 686, 725, 725, 725, 725, 764, 764, 764, 764, 891, 891, 891, 891, 928, 928, 928, 928, 961, 961, 961, 961, 1065, 1065, 1065, 1065, 1101, 1101, 1101, 1101, 1223, 1223, 1223, 1223, 1275, 1275, 1275, 1275, 1383, 1383, 1383, 1383, 1446, 1446, 1446, 1446]}, "dispersion_cm-1": {"(ζ, 0, 0)": {"ζ = 0": [0, 0, 0, 25, 71, 95, 96, 98, 107, 117, 134, 144, 148, 157, 163, 166, 176, "…", 1397, 1411, 1424, 1545, 1549], "ζ = 1/4*": [26, 49, 58, 59, 72, 93, 97, 106, 106, 116, 138, 150, 151, 155, 164, "…", 1396, 1406, 1420, 1546, 1548], "ζ = 1/2": [48, 48, 79, 79, 93, 93, 98, 98, 111, 111, 151, 151, 157, 157, 162, 162, 186, 186, 192, 192, 200, 200, 219, 219, 225, 225, 225, 225, 235, 235, "…", 1356, 1356, 1386, 1386, 1392, 1392, 1410, 1410, 1547, 1547]}, "(0, ζ, 0)": {"ζ = 0": [0, 0, 0, 25, 71, 95, 96, 98, 107, 117, 134, 144, 148, 156, 160, 163, 166, "…", 1389, 1411, 1415, 1424, 1549], "ζ = 1/4*": [35, 36, 54, 87, 87, 97, 101, 106, 116, 125, 139, 142, 143, 149, 158, "…", 1389, 1400, 1418, 1440, 1527], "ζ = 1/2": [64, 64, 72, 72, 86, 86, 136, 136, 137, 137, 138, 138, 154, 154, 158, 158, 160, 160, 185, 185, 204, 204, 206, 206, 217, 217, 233, 233, 239, 239, "…", 1336, 1336, 1374, 1374, 1392, 1392, 1404, 1404, 1482, 1482]}, "(0, 0, ζ)": {"ζ = 0": [0, 0, 0, 25, 71, 95, 96, 98, 107, 118, 134, 144, 156, 156, 160, 163, 166, "…", 1389, 1397, 1411, 1424, 1549], "ζ = 1/4*": [35, 53, 62, 71, 79, 98, 101, 101, 108, 118, 135, 144, 159, 162, 163, "…", 1385, 1399, 1410, 1450, 1533], "ζ = 1/2": [70, 70, 78, 78, 97, 97, 99, 99, 133, 133, 140, 140, 159, 159, 172, 172, 176, 176, 192, 192, 210, 210, 213, 213, 225, 225, 228, 228, 229, 229, "…", 1350, 1350, 1379, 1379, 1383, 1383, 1405, 1405, 1494, 1494]}}, "density_of_states": {"bin_width_cm-1": 100, "percent_of_modes": [5, 12, 16, 7, 5, 9, 8, 7, 3, 7, 4, 3, 4, 4, 3, 0]}, "mean_frequency_cm-1": 610, "mean_frequency_by_element_cm-1": {"Tb": 132, "B": 888, "O": 550}, "debye_temperature_of_the_mean_frequency_K": 1170, "widest_gap_cm-1": 45, "branch_groups": [{"branches": 40, "range_cm-1": [0, 312], "kinetic_energy_percent": {"O": 61, "Tb": 30}}, {"branches": 12, "range_cm-1": [326, 477], "kinetic_energy_percent": {"O": 83, "B": 16}}, {"branches": 44, "range_cm-1": [487, 1005], "kinetic_energy_percent": {"O": 62, "B": 38}}, {"branches": 8, "range_cm-1": [1050, 1155], "kinetic_energy_percent": {"O": 67, "B": 33}}, {"branches": 16, "range_cm-1": [1175, 1549], "kinetic_energy_percent": {"B": 70, "O": 30}}], "zero_point_energy_meV_per_atom": 113.4, "vibrational_free_energy_meV_per_atom": {"50 K": 113, "100 K": 112, "200 K": 106, "298 K": 96, "600 K": 35, "1000 K": -94}, "vibrational_entropy_J_per_K_mol_atoms": {"50 K": 0.7, "100 K": 3.0, "200 K": 8.3, "298 K": 13.1, "600 K": 25.2, "1000 K": 36.3}, "isochoric_heat_capacity_J_per_K_mol_atoms": {"50 K": 1.8, "100 K": 5.2, "200 K": 10.3, "298 K": 14.0, "600 K": 20.2, "1000 K": 22.9}, "isochoric_specific_heat_at_298_K_J_per_g_K": 0.487, "mean_on_site_force_constant_N_per_m": {"Tb": 214, "B": 594, "O": 400}, "rms_displacement_along_one_axis_at_298_K_Å": {"Tb": 0.067, "B": 0.068, "O": 0.082}, "rms_displacement_along_one_axis_at_0_K_Å": {"Tb": 0.031, "B": 0.05, "O": 0.055}, "rms_displacement_by_axis_at_298_K_Å": {"Tb": {"a": 0.078, "b": 0.064, "c": 0.058}, "B": {"a": 0.067, "b": 0.074, "c": 0.063}, "O": {"a": 0.082, "b": 0.088, "c": 0.075}}}, "ground_state": {"method": "r²SCAN", "program": "our DFT code", "energy_above_hull_meV_per_atom": 26, "magnetic_order_without_4f_moments": "none"}, "notes_on_the_results": {"notes": ["The optical frequencies at Γ are without the shift of the longitudinal modes, which takes none above the highest.", "The zone's boundary is listed only where a wave doubles the cell. The softest mode there has 60% of its kinetic energy on Tb and 32% on O, and moves the atoms mostly along b.", "The remaining notes are on the crystal's structure and ground state.", "The crystal lies 26 meV per atom above another structure of this formula, one from the Materials Project in space group Pnma."]}, "run_times": {"this_property": ["Our DFT code, r²SCAN single point (40 atoms, 32 k-points): 34 s on 4 vCPUs (Intel Xeon).", "Our DFT code, r²SCAN single point, 140 runs: from 7 s (40 atoms, 32 k-points) to 73 s (80 atoms, 16 k-points) on 16 vCPUs, summing to 64 min.", "Our DFT code, r²SCAN DFPT permittivity and Born charges with their ground state (40 atoms, 24 k-points): 3.5 min on 16 vCPUs (Intel Xeon).", "phonopy, phonon spectrum and thermal properties from given force constants (40 atoms): 9 s on 4 vCPUs (AMD EPYC).", "phonopy, phonon density of states from given force constants (40 atoms): 3 s on 4 vCPUs (AMD EPYC).", "phonopy, phonon dispersion from given force constants (40 atoms): 2 s on 4 vCPUs (AMD EPYC).", "Together these used 18 vCPU-hours."]}}